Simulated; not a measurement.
{"material": "amorphous SiO₂/largely crystalline HfO₂ with an oxide layer of 75% Sc and 25% C", "family": "dipole layers between amorphous silica and largely crystalline hafnia", "design": {"dopant": "Sc", "codopant": "C", "share": 25}, "added_cations_1e14_per_cm2": {"C": 1.81, "Sc": 5.44}, "method": "Learned potentials made this structure. NEP89 quenched the two films, and PET-MAD relaxed them, and then, with every mass set to 25 u, melted the middle of the stack at 5000 K, held it at 3200 K for 4.5 ps, cooled it to 1400 K in 9 ps and then to 100 K, and relaxed it. r²SCAN at 500 eV (PAW, Γ point, dipole correction) then relaxed it for up to 12 steps, towards 0.12 eV/Å. Atoms tagged 0 stayed where the potentials put them, and those tagged 2 moved as one body. The undoped stacks' and crystalline oxides' values were calculated beforehand in the DFT code, with the same PAW files. A threshold shift is the vacuum step of a blank, which is the same stack with a layer of HfO₂, less this stack's. In trials with C alone, no chain of bonds joined the silica to the hafnia in 12 of 16 cells. The shift of such a cell is that of two separate faces with the oxide between them, and not of a bonded gate stack. About half of the carbon was free CO₂.", "check_against_measurements": "This method missed its check: for six elements, differences between mean shifts were 0.32 V off, where 0.25 was allowed and predicting no change gives 0.44. That supports a large change's direction, and not its size. The other quantities are unchecked. No measured shift was compared for C. Measured with Sc alone, in other stacks: −0.05 V for a whole film of its oxide, with fixed charge taken out (Adachi et al., ECS Transactions 11(4), 157, 2007).", "limits": "There is no silicon channel, gate metal or fixed charge, and the layer was put at the interface by hand. The potentials have no explicit long-range electrostatics. PET-MAD's energies favour large dipoles more than r²SCAN's do, so it probably exaggerates differences between layers. The slab's free faces can set its gap. The melt's height is fixed by an assumed volume for each oxide, which the added thickness mostly repeats.", "note": "This is one small glass. Its step scatters from glass to glass by 0.6 to 1.2 V, depending on the layer, so only the mean of many is a prediction. A state's shares are as the DFT code divides it among the atoms, and another division would give other shares.", "zero_of_the_shifts": "The blank only adds HfO₂ to HfO₂, which should shift nothing, yet its vacuum step lies 0.26 ± 0.05 V from that of the stack with no layer, for an unknown cause. So the zero of these shifts is unsure by about that much, and those from the blank were mostly more negative than the measured ones. This layer's mean shift is negative from the blank and positive from the stack with no layer, so the calculation doesn't show which way it moves a threshold.", "threshold_shift_of_all_cells_V": {"mean": -0.112, "standard_error": 0.085, "cells": 128, "mean_from_the_stack_with_no_layer": 0.152}, "r2SCAN": {"vacuum_step_hafnia_less_silica_eV": -1.082, "slab_gap_eV": 4.363, "highest_filled_state_shares": {"Si": 0.0, "O": 0.95, "Hf": 0.05, "C": 0.0, "Sc": 0.0}, "lowest_empty_state_shares": {"Si": 0.0, "O": 0.39, "Hf": 0.6, "C": 0.0, "Sc": 0.01}, "threshold_shift_V": -1.01, "largest_force_left_eV_per_angstrom": 0.082, "dopants": {"C": {"effective_coordination_number": 2.98, "oxygen_bond_angstrom": 1.282, "share_of_its_oxygens_on_Si": 0.0, "share_of_its_oxygens_on_Hf": 0.83}, "Sc": {"effective_coordination_number": 4.1, "oxygen_bond_angstrom": 2.012, "share_of_its_oxygens_on_Si": 0.36, "share_of_its_oxygens_on_Hf": 0.68}}, "Si_O_Si_bridges": 43, "oxygens_on_one_Si": 10, "O_O_bonds": 0}, "structure_from_the_learned_potentials": {"cell_angstrom": [10.5, 10.5, 29.0], "elements": "Si O Si Si Si O O O O Si O O Si O O O O O Si O O Si O O Si Si O Si O Si O O O O Si O O Si O Si O O O Si Si O Si Si Si O Si O O O Si O O O O O O O O Si O O O O O Si O O O Hf Hf Hf Hf Hf Hf O Hf O Hf O O O O O Hf Hf O O O O Hf O O O Hf O O O O O Hf O O O O Hf Hf Hf Hf O O O O O O O O Hf O Hf O O O Hf O O O O Hf O O O O Hf O Hf O O Hf O O O O O C O O O Sc C O Sc Sc O Sc O Sc O Sc O O", "tags": "111101100011101111100011001001100010010001111001001111000110010000110111121221211111212122211222211112121211212212112211112112211122112222221222111111111111111111111", "positions_angstrom": [[1.757, 9.451, 14.653], [0.364, 10.227, 14.846], [8.47, 8.439, 11.46], [2.716, 7.944, 9.29], [8.864, 7.868, 6.326], [9.997, 1.918, 11.774], [2.005, 8.75, 13.232], [5.533, 2.681, 6.663], [7.373, 4.471, 6.023], [2.384, 2.802, 8.879], [5.648, 4.93, 12.739], [9.279, 4.016, 10.311], [4.943, 4.289, 11.471], [10.433, 10.126, 8.554], [5.152, 0.313, 10.731], [8.696, 1.155, 9.745], [9.478, 7.547, 10.443], [3.396, 9.418, 9.263], [8.171, 7.405, 9.369], [9.747, 3.645, 5.374], [7.304, 3.575, 8.467], [9.928, 2.061, 5.754], [8.12, 7.46, 12.697], [1.668, 8.406, 15.979], [4.35, 5.27, 8.783], [6.373, 3.944, 7.174], [2.263, 7.76, 10.821], [0.784, 9.171, 7.542], [3.167, 4.187, 8.664], [2.208, 4.625, 12.722], [0.697, 4.256, 12.068], [6.188, 0.344, 5.644], [8.029, 0.079, 7.49], [1.421, 7.861, 8.228], [0.032, 3.225, 10.979], [2.064, 2.247, 7.415], [4.922, 0.519, 7.997], [5.748, 1.451, 11.745], [10.311, 8.581, 6.405], [8.949, 4.845, 6.156], [3.718, 6.763, 8.863], [2.535, 2.516, 16.494], [9.094, 9.883, 11.772], [8.49, 4.523, 9.006], [4.177, 0.328, 9.421], [1.906, 10.106, 6.859], [2.13, 1.106, 6.282], [8.783, 0.92, 11.346], [5.07, 1.144, 6.497], [5.334, 5.141, 7.515], [3.17, 0.953, 16.247], [5.128, 1.568, 13.226], [3.209, 1.617, 9.628], [7.745, 5.872, 9.477], [7.746, 10.481, 5.884], [3.649, 1.097, 5.699], [9.071, 6.394, 5.651], [5.179, 5.176, 10.145], [5.529, 2.861, 11.007], [9.815, 1.931, 7.383], [0.899, 1.515, 5.284], [5.463, 8.902, 20.147], [9.45, 4.824, 7.713], [9.256, 0.728, 8.322], [8.181, 7.773, 7.811], [7.981, 8.925, 5.444], [3.31, 4.165, 11.643], [7.353, 1.263, 11.966], [8.751, 1.072, 5.167], [2.77, 7.615, 12.366], [7.283, 8.441, 10.291], [1.053, 2.968, 9.774], [2.226, 0.338, 17.419], [6.98, 9.085, 23.404], [5.861, 2.111, 14.972], [8.73, 6.501, 22.305], [5.227, 1.249, 22.302], [3.398, 4.813, 19.746], [5.228, 6.499, 22.306], [8.657, 6.222, 20.021], [7.057, 4.848, 19.705], [3.538, 8.339, 18.005], [8.65, 2.33, 18.509], [7.354, 3.701, 14.818], [1.726, 10.38, 23.773], [8.814, 3.693, 20.016], [10.483, 5.092, 21.826], [1.805, 6.227, 20.013], [10.479, 9.088, 23.405], [1.728, 6.499, 22.31], [10.475, 10.342, 21.821], [1.661, 3.721, 19.636], [5.334, 1.304, 19.972], [3.476, 10.337, 21.818], [10.479, 3.836, 23.407], [6.979, 2.362, 22.015], [1.726, 2.686, 23.83], [5.172, 6.085, 20.22], [8.505, 7.388, 18.096], [1.416, 1.014, 20.091], [1.719, 5.641, 16.449], [8.73, 7.937, 23.832], [2.492, 4.038, 14.154], [5.228, 10.378, 23.775], [6.986, 10.062, 19.664], [10.479, 7.618, 22.015], [8.978, 8.882, 16.77], [5.101, 3.824, 15.893], [8.726, 10.378, 23.779], [1.956, 7.266, 17.752], [8.73, 1.25, 22.304], [3.479, 9.086, 23.403], [10.38, 10.139, 19.774], [1.728, 7.939, 23.833], [6.71, 6.234, 18.223], [5.983, 6.619, 15.215], [6.98, 10.336, 21.819], [3.478, 7.612, 22.017], [0.715, 8.776, 18.579], [8.499, 5.981, 16.517], [10.241, 0.911, 18.058], [5.136, 7.59, 18.763], [10.478, 2.37, 22.012], [1.513, 2.061, 18.374], [8.648, 4.398, 13.174], [6.979, 7.612, 22.016], [8.725, 5.128, 23.776], [10.281, 5.171, 16.186], [8.708, 1.004, 20.178], [10.347, 3.52, 17.881], [5.228, 2.686, 23.829], [3.474, 5.085, 21.823], [10.486, 4.946, 19.652], [10.398, 6.291, 18.087], [6.976, 5.086, 21.821], [3.477, 2.363, 22.015], [5.226, 5.127, 23.779], [3.477, 3.834, 23.406], [8.73, 2.687, 23.832], [1.726, 1.251, 22.301], [5.289, 3.545, 20.02], [5.229, 7.937, 23.829], [6.978, 3.834, 23.404], [1.728, 5.129, 23.786], [3.698, 5.709, 18.026], [9.542, 3.56, 15.056], [1.969, 6.233, 12.779], [7.236, 3.668, 18.008], [4.809, 2.396, 19.598], [7.374, 0.77, 18.01], [10.288, 6.168, 14.481], [4.336, 7.563, 12.627], [6.018, 6.755, 13.32], [8.538, 3.868, 14.323], [8.662, 8.93, 19.63], [3.205, 4.346, 15.943], [0.269, 9.813, 16.747], [6.666, 8.706, 17.921], [9.824, 6.014, 12.741], [3.753, 2.533, 18.911], [6.604, 5.155, 16.338], [2.921, 0.079, 14.896], [7.325, 10.012, 16.465], [7.347, 0.896, 15.158], [4.781, 1.047, 16.307]]}, "structure_after_r2SCAN": {"cell_angstrom": [10.5, 10.5, 29.0], "elements": "Si O Si Si Si O O O O Si O O Si O O O O O Si O O Si O O Si Si O Si O Si O O O O Si O O Si O Si O O O Si Si O Si Si Si O Si O O O Si O O O O O O O O Si O O O O O Si O O O Hf Hf Hf Hf Hf Hf O Hf O Hf O O O O O Hf Hf O O O O Hf O O O Hf O O O O O Hf O O O O Hf Hf Hf Hf O O O O O O O O Hf O Hf O O O Hf O O O O Hf O O O O Hf O Hf O O Hf O O O O O C O O O Sc C O Sc Sc O Sc O Sc O Sc O O", "tags": "111101100011101111100011001001100010010001111001001111000110010000110111121221211111212122211222211112121211212212112211112112211122112222221222111111111111111111111", "positions_angstrom": [[1.546, 9.394, 14.638], [0.135, 10.141, 14.798], [8.428, 8.406, 11.458], [2.709, 7.939, 9.285], [8.864, 7.868, 6.326], [9.973, 1.875, 11.757], [1.841, 8.712, 13.219], [5.533, 2.681, 6.663], [7.373, 4.471, 6.023], [2.384, 2.802, 8.879], [5.586, 4.926, 12.748], [9.274, 4.007, 10.31], [4.886, 4.29, 11.477], [10.433, 10.126, 8.554], [5.148, 0.296, 10.715], [8.67, 1.136, 9.74], [9.453, 7.559, 10.424], [3.387, 9.413, 9.261], [8.149, 7.399, 9.364], [9.747, 3.645, 5.374], [7.304, 3.575, 8.467], [9.928, 2.061, 5.754], [8.075, 7.405, 12.676], [1.442, 8.349, 15.958], [4.35, 5.27, 8.783], [6.373, 3.944, 7.174], [2.209, 7.757, 10.8], [0.784, 9.171, 7.542], [3.167, 4.187, 8.664], [2.137, 4.619, 12.735], [0.643, 4.182, 12.103], [6.188, 0.344, 5.644], [8.029, 0.079, 7.49], [1.421, 7.861, 8.228], [0.013, 3.186, 10.972], [2.064, 2.247, 7.415], [4.922, 0.519, 7.997], [5.706, 1.441, 11.738], [10.311, 8.581, 6.405], [8.949, 4.845, 6.156], [3.718, 6.763, 8.863], [2.335, 2.458, 16.49], [9.015, 9.863, 11.78], [8.49, 4.522, 9.004], [4.167, 0.32, 9.413], [1.906, 10.106, 6.859], [2.13, 1.106, 6.282], [8.737, 0.903, 11.344], [5.07, 1.144, 6.497], [5.334, 5.141, 7.515], [2.958, 0.9, 16.239], [5.045, 1.498, 13.205], [3.199, 1.609, 9.626], [7.735, 5.864, 9.473], [7.746, 10.481, 5.884], [3.649, 1.097, 5.699], [9.071, 6.394, 5.651], [5.163, 5.17, 10.153], [5.454, 2.854, 11.025], [9.815, 1.931, 7.383], [0.899, 1.515, 5.284], [5.232, 8.785, 20.164], [9.45, 4.824, 7.713], [9.256, 0.728, 8.322], [8.181, 7.773, 7.811], [7.981, 8.925, 5.444], [3.252, 4.198, 11.649], [7.312, 1.281, 11.959], [8.751, 1.072, 5.167], [2.63, 7.591, 12.36], [7.236, 8.405, 10.292], [1.046, 2.96, 9.772], [2.016, 0.264, 17.404], [6.739, 8.964, 23.4], [5.692, 2.061, 14.976], [8.489, 6.38, 22.301], [4.987, 1.129, 22.298], [3.167, 4.706, 19.733], [4.987, 6.378, 22.302], [8.421, 6.118, 20.02], [6.82, 4.757, 19.699], [3.285, 8.212, 18.043], [8.414, 2.242, 18.513], [7.186, 3.633, 14.787], [1.486, 10.259, 23.769], [8.575, 3.589, 20.024], [10.242, 4.972, 21.821], [1.58, 6.114, 20.002], [10.238, 8.967, 23.4], [1.487, 6.379, 22.305], [10.234, 10.221, 21.816], [1.425, 3.618, 19.63], [5.091, 1.188, 19.968], [3.236, 10.216, 21.814], [10.238, 3.715, 23.402], [6.739, 2.242, 22.01], [1.485, 2.565, 23.826], [4.935, 5.972, 20.209], [8.278, 7.311, 18.093], [1.173, 0.904, 20.077], [1.484, 5.551, 16.502], [8.489, 7.816, 23.828], [2.442, 4.087, 14.182], [4.987, 10.257, 23.771], [6.732, 9.963, 19.671], [10.239, 7.497, 22.01], [8.701, 8.824, 16.757], [4.933, 3.762, 15.899], [8.486, 10.258, 23.775], [1.679, 7.218, 17.734], [8.489, 1.129, 22.3], [3.238, 8.965, 23.399], [10.124, 10.054, 19.765], [1.488, 7.819, 23.829], [6.498, 6.155, 18.214], [5.838, 6.589, 15.202], [6.74, 10.215, 21.815], [3.237, 7.491, 22.013], [0.436, 8.705, 18.526], [8.304, 5.895, 16.514], [10.007, 0.827, 18.045], [4.904, 7.494, 18.773], [10.237, 2.249, 22.007], [1.289, 1.959, 18.377], [8.535, 4.297, 13.165], [6.739, 7.492, 22.011], [8.485, 5.007, 23.772], [10.066, 5.052, 16.222], [8.472, 0.902, 20.174], [10.106, 3.439, 17.882], [4.988, 2.565, 23.824], [3.234, 4.964, 21.819], [10.252, 4.845, 19.655], [10.156, 6.211, 18.109], [6.735, 4.966, 21.816], [3.237, 2.242, 22.011], [4.986, 5.006, 23.774], [3.236, 3.714, 23.402], [8.489, 2.566, 23.828], [1.485, 1.131, 22.297], [5.073, 3.428, 20.036], [4.988, 7.816, 23.825], [6.738, 3.713, 23.4], [1.488, 5.008, 23.781], [3.529, 5.526, 17.988], [9.367, 3.45, 15.071], [1.803, 6.217, 12.74], [7.004, 3.581, 18.011], [4.582, 2.293, 19.601], [7.133, 0.681, 18.026], [10.142, 6.06, 14.52], [4.191, 7.518, 12.657], [5.907, 6.757, 13.315], [8.386, 3.776, 14.311], [8.416, 8.838, 19.619], [3.047, 4.314, 16.038], [-0.013, 9.756, 16.698], [6.398, 8.628, 17.922], [9.736, 5.917, 12.771], [3.523, 2.438, 18.918], [6.415, 5.099, 16.32], [2.69, 0.039, 14.885], [7.029, 9.942, 16.48], [7.171, 0.851, 15.19], [4.576, 0.969, 16.276]]}, "run_times": ["melt and quench of 2 cells with the learned potential PET-MAD, 64 runs (165 atoms): 2,082 to 5,912 s each on 4 vCPUs (AMD EPYC, Intel Xeon).", "r²SCAN relaxation, 128 runs (165 atoms): 123 to 1,053 s each on 16 vCPUs (AMD EPYC, Intel Xeon).", "HSE06 single point, 4 runs (165 atoms): 531 to 640 s each on 16 vCPUs (AMD EPYC, Intel Xeon)."]}